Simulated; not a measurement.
{"formula": "Sr2CaMoO6", "space_group": "P2_1/c", "property": "point defect", "of": {"defect": "Co on Mo's site"}, "method": {"name": "r²SCAN supercell at one k-point, searched from several starting structures in PBEsol, relaxed in VASP, given its energies by single points in our DFT code, corrected for its size, and set against HSE06's band edges", "program": "VASP 6.6.1 for the supercells' structures, with our DFT code for their energies, our DFT code for the band edges and the permittivity, and pydefect 0.10.1 for the correction", "known_error": "Twenty-nine levels of Ti to Cu, nearly all in tetrahedral semiconductors, were 0.2 eV from measured ones on average, but both in gaps of over 3.5 eV were 0.8 too high; formation energies were 0.5 eV off for Schottky and Frenkel pairs, nearly all in halides, and a like calculation of neutral oxygen vacancies was 0.8 eV off. All those tests but the oxygen vacancies' had VASP's energies for the supercells, and not our DFT code's. The cells weren't relaxed again in our DFT code, which would usually change the energies only slightly. A capture's relaxation and emission peak are more sensitive to that."}, "notes": ["Charges from +1 to −3 were calculated, in a supercell of 80 atoms whose images lie 11.5 Å apart. There, at one mean-value k-point, away from Γ, VASP relaxed 23 defect structures with PBEsol, and then, with r²SCAN, the best at each charge that the defect held. A relaxation stops, often at its first step in the second functional, once it is predicted to gain under 4 meV more in the first or 8 meV in the second, and that gain is counted. One that runs out of steps may have up to 50 meV left. The size correction (after Kumagai and Oba) uses a static permittivity of 21 to 25 by axis.", "Where Co has a partly filled d or f shell, its levels are less sure, since r²SCAN misplaces such a shell.", "The remaining notes are on the crystal's structure and ground state.", "The gap in r²SCAN is typically 20 to 30% too narrow, by our tests."], "caution": "Some of these results are doubtful; see the notes after them.", "structure": {"cell": {"a": 5.749, "b": 5.871, "c": 9.979, "beta": 124.98}, "sites": [["Sr", "4e", 0.2583, 0.044, 0.7486], ["Ca", "2a", 0, 0, 0], ["Mo", "2d", 0.5, 0, 0.5], ["O", "4e", 0.191, 0.0268, 0.2733], ["O", "4e", 0.2714, 0.687, 0.04], ["O", "4e", 0.3644, 0.2322, 0.0475]], "relaxed_in": "r²SCAN", "starting_structure": "a measured one from the Crystallography Open Database"}, "values": {"host_band_gap_eV": 3.78, "stable_charges": [1, 0, -1, -2, -3], "transition_levels": [{"charges": "+1/0", "above_valence_band_eV": 0.99, "below_conduction_band_eV": 2.79}, {"charges": "0/-1", "above_valence_band_eV": 1.41, "below_conduction_band_eV": 2.37}, {"charges": "-1/-2", "above_valence_band_eV": 2.21, "below_conduction_band_eV": 1.58}, {"charges": "-2/-3", "above_valence_band_eV": 3.25, "below_conduction_band_eV": 0.54}], "formation_energy_with_fermi_level_at_valence_band_top_eV": {"+1": 1.32, "0": 2.31, "-1": 3.72, "-2": 5.92, "-3": 9.17}, "formation_energy_with_fermi_level_in_mid_gap_eV": 1.83, "growth_for_these_energies": {"favours_the_defect": "most", "chemical_potentials_from_elements_at_0_K_eV": {"Co": -2.15, "Mo": -7.6}, "in_equilibrium_with": ["O₂ gas at 1000 K and 1 bar", "solid CaO from the Materials Project", "solid Sr₃CaCoO₆ (structure by analogy)", "solid Sr₅Co₄O₁₂ from the Materials Project"]}, "unpaired_electrons": {"+1": 4, "0": 3, "-1": 2, "-2": 1, "-3": 0}, "capture_of_a_carrier": {"charge_before": -2, "captures": "hole", "zero_phonon_line_eV": 2.21, "relaxation_energy_eV": 0.68, "mean_phonon_energy_meV": 57, "huang_rhys_factor": 11.8, "classical_barrier_to_nonradiative_capture_eV": 0.86, "emission_peak_if_radiative_eV": 1.53, "emission_width_at_300_K_eV": 0.52}}, "ground_state": {"method": "r²SCAN", "program": "our DFT code", "energy_above_hull_meV_per_atom": 0, "magnetic_order": "none"}, "notes_on_the_results": {"notes": ["Aligned by the mean electrostatic potential, HSE06's valence-band top lies 0.74 eV below r²SCAN's, and its conduction-band bottom 0.27 eV above r²SCAN's, whose gap is 2.78 eV with the supercell's settings. Unless it is said below, a deep level stays put while those edges move, so its depth changes by that edge's shift.", "The formation energies and levels are from single points in our DFT code with r²SCAN, at the same k-point, on the structures that VASP relaxed: the perfect cell's and the defect's at charges of +1, 0, −1, −2 and −3. The elements' energies are our DFT code's too, as the chemical potentials are. The structures, the spins, the orbitals that decide which states count and the relaxation that follows a capture are VASP's. So are r²SCAN's own gap and band edges above, and the energy by which the perfect crystal traps a carrier, which therefore compares only roughly with the energies here.", "At a charge of −3, it has 6 O at 1.95 Å, where Mo had 6 O at 1.92 Å. At a charge of −2, with one unpaired electron and 82% of the atoms' spin on one Co, it has 6 O at 1.89 to 1.94 Å, where Mo had 6 O at 1.92 Å. At a charge of −1, with two unpaired electrons and 82% of the atoms' spin on one Co, it has 6 O at 1.86 to 1.91 Å, where Mo had 6 O at 1.92 Å. At a charge of 0, with three unpaired electrons and 64% of the atoms' spin on one Co, it has 6 O at 1.82 to 1.92 Å, where Mo had 6 O at 1.92 Å. At a charge of +1, with four unpaired electrons and 45% of the atoms' spin on one Co, it has 6 O at 1.82 to 1.89 Å, where Mo had 6 O at 1.92 Å.", "At a charge of −2 the defect can capture a hole from the valence-band top, which frees 2.21 eV. The atoms then move, by 3.4 amu^½ Å in mass-weighted distance, and give 0.68 eV to phonons, so the emission peaks at 1.53 eV. Of that relaxation, 0.39 eV is the correction for the cell's size, mostly for the ions' polarisation beyond it. The motion and its forces are only those within the cell. By the forces that set off that motion, the phonons' mean energy is 57 meV, and so the Huang–Rhys factor is 12. That makes the band 0.46 eV wide at half its height in the cold, and 0.52 eV at 300 K. The two states' parabolas cross 0.86 eV up, which is the classical barrier to capture without light. Any error in HSE06's gap passes into these energies. Stiff modes rule the phonons' mean energy, so the Huang–Rhys factor is a lower bound. This isn't the light of a transition within Co's own d or f shells, which wasn't calculated. The hole is taken from its band's edge, though by this method it first traps itself in this crystal, by 0.89 eV, which would lower the zero-phonon line by as much. In our tests in GaN, this method's emission peaks were 0.15 to 0.9 eV too low.", "O₂ is taken as no richer than at 1000 K and 1 bar, and all else is at 0 K. With the Fermi level less than 0.82 eV below the conduction-band bottom its energy is below zero, so it would form until it had pushed the Fermi level back.", "By this method, the last hole at a charge of +1 is bound hardly more deeply, if at all, than one that traps itself in the perfect crystal, which gains 0.89 eV with its self-interaction avoided. So it may belong or pass to the host, and that charge may not be stable. Only the nearest neighbours are listed, so longer bonds may be left out. In such a compound of Mo, HSE06's gap may be too wide as well as too narrow, and the levels' depths err with it. The edges' error also passes into the formation energies of charged states, and of those with a shallow or localised carrier."]}, "run_times": {"this_property": ["Our DFT code, r²SCAN single point, 7 runs: from 19 s (20 atoms, 36 k-points) to 2.3 min (80 atoms, 1 k-point, spin-polarised, charged cell) on 4 vCPUs, summing to 7.0 min.", "Our DFT code, HSE06 single point with band energies (20 atoms, 36 k-points, bands at 6 k-points): 3.0 min on 16 vCPUs (AMD EPYC).", "Our DFT code, r²SCAN single point with band energies (20 atoms, 64 k-points, bands at 4 k-points): 29 s on 4 vCPUs (AMD EPYC).", "Our DFT code, r²SCAN DFPT Γ-point phonons, permittivity and Born charges with their ground state (20 atoms, 60 k-points, further k-points of its own for the field's response): 63 s on 16 vCPUs (AMD EPYC).", "pydefect, finite-size charge corrections, 27 runs: 2 to 3 s each on 4 vCPUs, summing to 61 s.", "Its runs, timed or not, include those on the perfect crystal, and any on an element, but not those behind its hull of competing phases."]}}